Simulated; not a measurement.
{"series": "Hf(CH3NCH2)* → Hf* + CH3NCH2*, on the clean faces of conductors", "what_changes": "the face", "about": "These values are gathered from the members' own records, and the series may have further members that aren't given here. A pair of members is compared in the methods that have both. The methods disagree on it if two put it in opposite orders, each by more than any stated margin, and it's otherwise too close to tell if one is within that margin. Signs are counted likewise. A percentage is null where the mean size is within the margin. Agreement between methods doesn't show that they're right.", "quantities": [{"quantity": "the reaction's energy, in eV", "methods_and_checks": ["Plane-wave PAW DFT. rev-vdW-DF2 made the structures and vibrations, from starts that learned potentials proposed, and r²SCAN+rVV10, optB88-vdW and RPBE are single points on those structures. optB88-vdW is close kin to rev-vdW-DF2, so their agreement shows little, and RPBE has no dispersion, so it binds large fragments too weakly. A star marks what is adsorbed. Each fragment is alone in its cell on a clean face, where a film that grows is crowded and rough. Energies are electronic, with no zero-point energy unless they say so. Against 9 binding energies of H, O and small molecules on Ru, Rh and Ir, derived from measurements, the mean absolute error was 0.33 eV (29% of the mean size) in rev-vdW-DF2, 0.49 (43%) in r²SCAN+rVV10, 0.33 (29%) in optB88-vdW and 0.29 (25%) in RPBE. In rev-vdW-DF2, all of them were too strong. RPBE's error is mostly that of NH₃ and two alkanes, which it binds too weakly or not at all. In rev-vdW-DF2, 7 differences between them of over 0.2 eV (0.61 on average) were 25% off, and 100% had the right sign. So rev-vdW-DF2 missed our pass mark (0.2 eV and 25%, with differences under 50% off and 85% right in sign). Trends between faces are barely tested. No measured case had a halogen, a precursor or a large ligand, or was on Mo or a compound. In all 26 whole reactions that were checked against tabulated enthalpies (of metal halides, carbonyls and RuO₄), all four methods put the way from the gaseous precursor to the film too far uphill, by a mean 1.6 to 1.9 eV a molecule (47% to 57% of the mean size). Their spread doesn't show this error, and how it's shared among the steps is unknown."], "members": [{"member": "HfN(100)", "rev-vdW-DF2": 1.23, "r²SCAN+rVV10": 1.04, "optB88-vdW": 1.09, "RPBE": 0.92}, {"member": "HfSi(210)", "rev-vdW-DF2": 1.04, "r²SCAN+rVV10": 1.3, "optB88-vdW": 1.11, "RPBE": 1.51}], "agreement": {"margin": 0.05, "all methods but RPBE": {"on_each_member's_sign": {"agree": 2, "disagree": 0}, "on_each_pair's_order": {"agree": 0, "disagree": 1}}, "all methods": {"on_each_member's_sign": {"agree": 2, "disagree": 0}, "on_each_pair's_order": {"agree": 0, "disagree": 1}}, "r²SCAN+rVV10 against rev-vdW-DF2": {"on_each_member's_sign": {"agree": 2, "disagree": 0}, "on_each_pair's_order": {"agree": 0, "disagree": 1}, "mean_difference": 0.035, "mean_absolute_difference_as_percent_of_the_mean_size": 19.8, "mean_absolute_difference_in_changes_between_members_as_percent_of_their_mean_size": 236.8}, "optB88-vdW against rev-vdW-DF2": {"on_each_member's_sign": {"agree": 2, "disagree": 0}, "on_each_pair's_order": {"agree": 0, "disagree": 0, "too_close_to_tell": 1}, "mean_difference": -0.035, "mean_absolute_difference_as_percent_of_the_mean_size": 9.3, "mean_absolute_difference_in_changes_between_members_as_percent_of_their_mean_size": 110.5}, "RPBE against rev-vdW-DF2": {"on_each_member's_sign": {"agree": 2, "disagree": 0}, "on_each_pair's_order": {"agree": 0, "disagree": 1}, "mean_difference": 0.08, "mean_absolute_difference_as_percent_of_the_mean_size": 34.4, "mean_absolute_difference_in_changes_between_members_as_percent_of_their_mean_size": 410.5}}}, {"quantity": "the barrier, as the rise from the reactants to the highest of them, the top and the products, in eV", "methods_and_checks": ["Plane-wave PAW DFT. rev-vdW-DF2 made the structures and vibrations, from starts that learned potentials proposed, and r²SCAN+rVV10, optB88-vdW and RPBE are single points on those structures. optB88-vdW is close kin to rev-vdW-DF2, so their agreement shows little, and RPBE has no dispersion, so it binds large fragments too weakly. A star marks what is adsorbed. Each fragment is alone in its cell on a clean face, where a film that grows is crowded and rough. Energies are electronic, with no zero-point energy unless they say so. Against 15 barriers of small molecules on Ru, Rh, Ir and NiAl, derived from measurements (three are those of functionals that match molecular beams, one of them RPBE), the mean absolute error was 0.41 eV (46% of the mean size) in rev-vdW-DF2, 0.50 (55%) in r²SCAN+rVV10, 0.35 (39%) in optB88-vdW and 0.16 (18%) in RPBE. On average rev-vdW-DF2 put the 7 from the gas 0.56 eV (77%) too low, the 5 splittings on the surface 0.29 eV (31%) too low and the 3 recombinations 0.28 eV (22%) too high. In rev-vdW-DF2, 29 differences between them of over 0.2 eV (0.87 on average) were 58% off, and 86% had the right sign. So rev-vdW-DF2 missed our pass mark (0.2 eV and 25%, with differences under 50% off and 85% right in sign). RPBE met it. Trends between faces are barely tested. No measured case had a halogen, a precursor or a large ligand, or was on Mo or a silicide. In all 26 whole reactions that were checked against tabulated enthalpies (of metal halides, carbonyls and RuO₄), all four methods put the way from the gaseous precursor to the film too far uphill, by a mean 1.6 to 1.9 eV a molecule (47% to 57% of the mean size). Their spread doesn't show this error, and how it's shared among the steps is unknown."], "members": [{"member": "HfN(100)", "rev-vdW-DF2": 1.67, "r²SCAN+rVV10": 1.53, "optB88-vdW": 1.56, "RPBE": 1.55}, {"member": "HfSi(210)", "note": "On a rigid slab the saddle has no imaginary mode, so its lowest one is left out of the rates.", "rev-vdW-DF2": 1.27, "r²SCAN+rVV10": 1.51, "optB88-vdW": 1.31, "RPBE": 1.75}], "agreement": {"margin": 0.05, "all methods but RPBE": {"on_each_member's_sign": {"agree": 2, "disagree": 0}, "on_each_pair's_order": {"agree": 0, "disagree": 0, "too_close_to_tell": 1}}, "all methods": {"on_each_member's_sign": {"agree": 2, "disagree": 0}, "on_each_pair's_order": {"agree": 0, "disagree": 1}}, "r²SCAN+rVV10 against rev-vdW-DF2": {"on_each_member's_sign": {"agree": 2, "disagree": 0}, "on_each_pair's_order": {"agree": 0, "disagree": 0, "too_close_to_tell": 1}, "mean_difference": 0.05, "mean_absolute_difference_as_percent_of_the_mean_size": 12.9, "mean_absolute_difference_in_changes_between_members_as_percent_of_their_mean_size": 95.0}, "optB88-vdW against rev-vdW-DF2": {"on_each_member's_sign": {"agree": 2, "disagree": 0}, "on_each_pair's_order": {"agree": 1, "disagree": 0}, "mean_difference": -0.035, "mean_absolute_difference_as_percent_of_the_mean_size": 5.1, "mean_absolute_difference_in_changes_between_members_as_percent_of_their_mean_size": 37.5}, "RPBE against rev-vdW-DF2": {"on_each_member's_sign": {"agree": 2, "disagree": 0}, "on_each_pair's_order": {"agree": 0, "disagree": 1}, "mean_difference": 0.18, "mean_absolute_difference_as_percent_of_the_mean_size": 20.4, "mean_absolute_difference_in_changes_between_members_as_percent_of_their_mean_size": 150.0}}}]}